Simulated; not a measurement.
{"formula": "YZnPO", "space_group": "R-3m", "property": "spin–orbit splittings at the band edges", "method": {"name": "r²SCAN with spin–orbit coupling", "program": "dft", "known_error": "In our tests on 11 semiconductors with no atom heavier than tellurium, r²SCAN's split-off energies were typically 5% under the measured ones (in Carrier and Wei, arXiv:cond-mat/0403409), while its gaps are usually too narrow, and its spin splittings have had only one test against measurement (Sakano et al., arXiv:1205.3005)."}, "notes": ["The bands, and so the gap, were made self-consistent with spin–orbit coupling, with no atom moved.", "The crystal has an inversion, which with time reversal keeps every level twofold, so no band's spins are split.", "Coordinates of k are in the reciprocal axes of the conventional cell.", "The remaining notes are on the crystal's structure and ground state.", "The gap in r²SCAN is typically 20 to 30% too narrow, by our tests."], "caution": "The crystal's structure or ground state is in some doubt; see the notes after the results.", "structure": {"cell": {"a": 3.875, "c": 30.296}, "sites": [["Y", "6c", 0, 0, 0.1203], ["Zn", "6c", 0, 0, 0.3037], ["P", "6c", 0, 0, 0.3877], ["O", "6c", 0, 0, 0.1945]], "relaxed_in": "r²SCAN", "starting_structure": "a calculated one from the Materials Project"}, "values": {"r²SCAN_gap_without_the_coupling_eV": 1.57, "r²SCAN_gap_with_the_coupling_eV": 1.55, "valence_top_at": "zone-boundary point k = (0, 0, 1.5)", "conduction_bottom_at": "near k = (0.31, 0.31, 0)", "valence_spin_splitting_meV": 0, "valence_spin_splitting_coefficient_α_eV_Å": 0, "conduction_spin_splitting_meV": 0, "conduction_spin_splitting_coefficient_α_eV_Å": 0}, "ground_state": {"method": "r²SCAN", "program": "dft", "energy_above_hull_meV_per_atom": 0, "magnetic_order": "none"}, "notes_on_the_results": {"notes": ["Without the coupling, neither edge is a threefold level that lies clear of the other bands, so no split-off energy is given.", "The remaining notes are on the crystal's structure and ground state.", "Learned potentials relaxed some other structures of this formula and put them higher, and DFT didn't calculate them, so one may still be lower."]}, "run_times": {"this_property": ["r²SCAN+SOC single point with band energies (8 atoms, 100 k-points, with a search for the band edges): 26 s on 16 vCPUs (AMD EPYC)."]}}